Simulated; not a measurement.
{"formula": "Ca2ZnSi3", "space_group": "Fmmm", "property": "surface energy and work function", "of": {"face": "(0 1 0)", "terminations": ["2 Ca, with ZnSi3 at 2.18 Å beneath it as cut", "ZnSi3, with 2 Ca at 2.18 Å beneath it as cut"]}, "method": {"name": "r²SCAN on a slab", "program": "dft", "known_error": "In our r²SCAN tests, work functions were 0.2 eV too low on average and up to 0.7 (37 faces of 16 crystals), and five elements' mean surface energies within 21% of measurement; compounds' are untested."}, "notes": ["The surface stress is rough: in our test on one face of a metal, it went from 0.8 to 1.9 N/m with the mesh and the thickness.", "The cut breaks 31.6 Ca–Si (3.16 to 3.22 Å) and 10.5 Ca–Zn (3.20 to 3.22 Å) bonds per nm², for the two new faces together.", "The slab's two sides differ, so its energy and stress are their means, and any pair of numbers is in the order of the terminations.", "The slab is bare and stoichiometric. A learned potential (PET-OMat) chose its cut and starting positions, from which r²SCAN relaxed it, with its middle held. A reconstruction may have been missed, and no other thickness was tried."], "caution": "The crystal's structure or ground state is in some doubt; see the notes after the results.", "values": {"mean_surface_energy_J_per_m2": 1.1, "work_function_eV": [3.38, 4.84], "mean_tensile_surface_stress_averaged_over_directions_N_per_m": 0.6, "outer_atoms_move_out_from_slab_middle_A": [{"Ca": -0.03}, {"Zn": 0.11, "Si": 0.0}]}, "structure": {"cell": {"a": 8.11, "b": 8.718, "c": 14.036}, "sites": [["Ca", "8f", 0.25, 0.25, 0.25], ["Ca", "8h", 0, 0.2449, 0], ["Zn", "8i", 0, 0, 0.3336], ["Si", "8i", 0, 0, 0.1659], ["Si", "16n", 0.2491, 0, 0.4169]], "relaxed_in": "r²SCAN", "starting_structure": "a calculated one, made by putting other elements into a structure from the Materials Project or the Crystallography Open Database and relaxing it with the learned potential PET-OMat", "slab": {"atoms": 36, "thickness_A": 13.1, "surface_cell": {"a": 8.11, "b": 8.11, "gamma": 120.0}}}, "ground_state": {"method": "r²SCAN", "program": "dft", "energy_above_hull_meV_per_atom": 0, "magnetic_order": "none"}, "notes_on_the_results": {"notes": ["Another cut of this face gives 1.08 J/m², as the mean of its two sides.", "Another cut of this face gives 1.17 J/m².", "The remaining notes are on the crystal's structure and ground state.", "Learned potentials relaxed some other structures of this formula and put them higher, and DFT didn't calculate them, so one may still be lower."]}, "run_times": {"this_property": ["The learned potential PET-OMat, first guess at the structure, which DFT may not use (12 atoms): 8 s on 4 vCPUs (Intel Xeon).", "The learned potential PET-OMat, screening and relaxations of candidate slabs, 3 runs (at most 112 atoms): from 50 s (1 face) to 4.9 min (13 faces) on 16 vCPUs (AMD EPYC), summing to 6.8 min.", "r²SCAN relaxation in a fixed cell, 8 runs (cell with vacuum): from 39 s (48 atoms, 25 k-points, 4 steps) to 87 s (48 atoms, 25 k-points, 6 steps) on 16 vCPUs (Intel Xeon), summing to 8.8 min.", "r²SCAN single point, 11 runs: from 18 s (12 atoms, 10×10×10 k-mesh) to 92 s (48 atoms, 49 k-points, cell with vacuum) on 16 vCPUs, summing to 8.8 min.", "r²SCAN single point (12 atoms, 840 k-points): 2.3 min on 4 vCPUs (Intel Xeon).", "Together these used 6.7 vCPU-hours.", "These runs were for 8 cuts of its faces together."]}}